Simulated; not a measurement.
{"fragment": "Ir(cyclo[CCH2CH2CHCHCH2CH2CH])Cp", "formula": "IrC13H16", "abbreviations": {"Cp": "cyclopentadienyl, C5H5"}, "face": "Ir(100)", "about": "Part of a network of reactions for the thermal atomic layer deposition of Ir on itself. The slab was cut from the crystal at rev-vdW-DF2's lattice (a = 3.859 Å), and is 7.7 Å thick, with its lowest 60% of atoms held. In rev-vdW-DF2 its surface energy is 22% above that of the lowest face that was tried, (111). In rev-vdW-DF2's tests of this slab with Cl, CO and an adatom, a finer k-mesh than the energies' moved an energy of adsorption by up to 0.009 eV (0.5%), a wider cell (where the site was the same) by 0.02 eV (0.9%), and more held layers by 0.06 eV (3.3%), where the percentages are of those energies' mean size. This face is as it was cut. A real clean Ir(100) takes on a denser, nearly hexagonal top layer, which many adsorbates undo, and which wasn't calculated.", "method": "Plane-wave PAW DFT. rev-vdW-DF2 made the structures and vibrations, from starts that learned potentials proposed, and r²SCAN+rVV10, optB88-vdW and RPBE are single points on those structures. optB88-vdW is close kin to rev-vdW-DF2, so their agreement shows little, and RPBE has no dispersion, so it binds large fragments too weakly. A star marks what is adsorbed. Each fragment is alone in its cell on a clean face, where a film that grows is crowded and rough. Energies are electronic, with no zero-point energy unless they say so. The slab is Ir125, with its lowest 75 atoms held, in a cell of 1.86 nm² by 27.5 Å, with a dipole correction. Its k-mesh is 2×2 shifted for structures and 3×3 shifted for energies, which are extrapolated from a Gaussian smearing of 0.2 eV. Each energy had a search for lower electronic states. rev-vdW-DF2's also tested for a magnet, and the other methods have spin only where it found one. Free molecules and solids were relaxed in rev-vdW-DF2 too, in cells and meshes of their own, and each method has one cutoff for them and the slab. Atoms count as bonded within 1.22 times the sum of their covalent radii plus 0.1 Å, and hollows of different stacking aren't told apart. Wavenumbers are with the slab held still, so by the reduced mass the stretch of a bond to one of its atoms is too low, by up to about half where that atom is much the lighter.", "search": "The learned potential PET-MAD relaxed 112 starts, which were made by docking it at random sites. It then tried 96 changes to the lowest. Another learned potential relaxed 144 more starts. DFT relaxed 4 of the proposed structures.", "known_errors": ["Against 9 binding energies of H, O and small molecules on Ru, Rh and Ir, derived from measurements, the mean absolute error was 0.33 eV (29% of the mean size) in rev-vdW-DF2, 0.49 (43%) in r²SCAN+rVV10, 0.33 (29%) in optB88-vdW and 0.29 (25%) in RPBE. In rev-vdW-DF2, all of them were too strong. RPBE's error is mostly that of NH₃ and two alkanes, which it binds too weakly or not at all. In rev-vdW-DF2, 7 differences between them of over 0.2 eV (0.61 on average) were 25% off, and 100% had the right sign. So rev-vdW-DF2 missed our pass mark (0.2 eV and 25%, with differences under 50% off and 85% right in sign). Trends between faces are barely tested. No measured case had a halogen, a precursor or a large ligand, or was on Mo or a compound.", "In all 26 whole reactions that were checked against tabulated enthalpies (of metal halides, carbonyls and RuO₄), all four methods put the way from the gaseous precursor to the film too far uphill, by a mean 1.6 to 1.9 eV a molecule (47% to 57% of the mean size). Their spread doesn't show this error, and how it's shared among the steps is unknown.", "A random 75 early fragments were searched again, about three times as hard and from another seed. In rev-vdW-DF2 that found a state over 0.1 eV lower (3% of a mean formation energy) in 6 of them, by at most 0.8 eV. The larger ones among them had had about 50 to 65 starts on PET-MAD, where later ones have 112."], "first_starts_that_became_something_else_on_PET-MAD": {"Ir(cyclo[CCH2CH2CHCHCH2CH2CH])(cyclo[CCHCHCHCH])* + H*": 30, "Ir(cyclo[CCH2CH2CCHCH2CH2CH])(Cp)* + H*": 2, "Ir(cyclo[CCH2CH2CHCHCH2CH2CH])(cyclo[CCCHCHCH])* + 2 H*": 1, "Ir(cyclo[CCH2CH2CHCHCH2CH2CH])* + (Cp)*": 1, "others": 10}, "formation_energy_eV": {"reaction": "Ir(solid) + 13 CH4(g) → Ir(cyclo[CCH2CH2CHCHCH2CH2CH])(Cp)* + 18 H2(g)", "rev-vdW-DF2": 9.85, "r²SCAN+rVV10": 10.94, "optB88-vdW": 10.02, "RPBE": 14.66, "range": "4.81 eV, 42% of their mean size (1.09 eV without RPBE)", "signs": "agree"}, "in_rev-vdW-DF2": {"bonded": "Ir to 4 Ir; C to 1 Ir (×5)", "bonds_to_the_slab_Å": {"Ir1–Ir(s)": [2.66, 2.67, 2.73, 2.76], "C2–Ir(s)": [2.25], "C4–Ir(s)": [2.11], "C6–Ir(s)": [2.1], "C8–Ir(s)": [2.24], "C12–Ir(s)": [2.06]}, "own_bonds_Å": {"C2–C4": 1.5, "C4–C6": 1.51, "C6–C8": 1.5, "Ir1–C10": 2.07, "C2–C10": 1.5, "C8–C10": 1.5, "Ir1–C12": 2.12, "Ir1–C13": 2.19, "C12–C13": 1.43, "C13–C15": 1.51, "C15–C18": 1.54, "Ir1–C21": 2.18, "C18–C21": 1.53, "Ir1–C23": 2.23, "C21–C23": 1.42, "C23–C25": 1.51, "C12–C28": 1.52, "C25–C28": 1.54}, "bader_charge_e": 0.0, "bader_charges_e": {"Ir1": 0.37, "C2": -0.09, "C4": -0.11, "C6": -0.1, "C8": -0.09, "C10": -0.08, "C12": -0.2, "C13": -0.08, "C15": 0.05, "C18": 0.05, "C21": -0.08, "C23": -0.08, "C25": 0.04, "C28": 0.03}, "work_function_eV": {"clean": 5.81, "with_it": 4.55}, "d_band_centre_of_the_bonded_atoms_when_clean_eV": -2.03, "largest_move_of_a_slab_atom_Å": 0.21, "wavenumbers_cm-1": "69 81 97 114 144 152 154 189 215 227 240 266 281 313 352 363 385 390 438 482 498 548 568 619 648 674 678 722 739 781 795 799 832 845 857 868 878 885 894 913 924 937 949 955 967 981 1001 1002 1009 1026 1040 1070 1125 1154 1166 1174 1175 1188 1200 1203 1237 1240 1262 1272 1280 1293 1307 1341 1371 1377 1402 1425 1430 1453 2704 2719 2906 2912 2914 2948 2952 2959 2986 2989 2998 3017 3020 3032 3036 3036", "poses_and_their_eV_above_it_on_the_structures_mesh": [["Ir to 4 Ir; C to 1 Ir (×5)", 0.0], ["Ir to 4 Ir; C to 1 Ir (×6); H to 1 Ir", 0.12], ["Ir to 4 Ir; C to 1 Ir (×5); C to 2 Ir", 0.29], ["Ir to 4 Ir; C to 1 Ir (×6)", 0.31]], "structure_Å": "Ir1 0.00 0.00 1.94; C2 -2.63 1.22 2.17; H3 -2.52 2.21 2.62; C4 -4.04 0.75 1.99; H5 -4.83 1.24 2.58; C6 -4.01 -0.76 2.00; H7 -4.77 -1.28 2.59; C8 -2.57 -1.16 2.20; H9 -2.40 -2.12 2.70; C10 -1.90 0.06 2.78; H11 -1.90 0.09 3.89; C12 1.53 1.44 2.19; C13 0.41 1.90 2.95; H14 -0.23 2.67 2.50; C15 0.32 1.78 4.46; H16 0.95 2.55 4.94; H17 -0.71 2.03 4.74; C18 0.68 0.37 4.97; H19 1.73 0.34 5.31; H20 0.08 0.15 5.86; C21 0.48 -0.74 3.94; H22 -0.28 -1.49 4.21; C23 1.51 -1.18 3.08; H24 1.50 -2.23 2.77; C25 2.87 -0.52 3.06; H26 3.46 -0.96 2.22; H27 3.43 -0.79 3.97; C28 2.80 1.01 2.89; H29 3.68 1.34 2.29; H30 2.89 1.53 3.85; Ir(s) -1.58 -1.37 0.20; Ir(s) -1.60 1.38 0.17; Ir(s) 1.20 -1.39 0.01; Ir(s) 1.30 1.46 0.14; Ir(s) -4.29 1.37 0.00; Ir(s) -4.29 -1.35 0.00"}, "notes_on_the_results": {"doubts": ["It has a ring that lies on the slab, and holds its Ir by only one carbon, so it's well on the way to splitting."]}, "run_times": ["a search for a fragment's poses with the learned potential PET-MAD (155 atoms): 1,555 s on 16 vCPUs (Intel Xeon).", "relaxations with a learned potential, and not DFT (155 atoms): 30 s on one shared H100.", "rev-vdW-DF2 relaxation of a slab, 5 runs (125 to 155 atoms): 186 to 1,070 s each on 16 vCPUs (AMD EPYC, Intel Xeon).", "a run of the DFT code that needed more memory, 2 runs (125 to 155 atoms): 211 to 365 s each on 16 vCPUs (AMD EPYC, Intel Xeon).", "rev-vdW-DF2 single point on a slab, with a search for lower electronic states, 2 runs (125 to 155 atoms): 1,200 to 1,316 s each on 32 vCPUs (Intel Xeon).", "r²SCAN+rVV10 single point on a slab, with a search for lower electronic states, 2 runs (125 to 155 atoms): 524 to 540 s each on 16 vCPUs (AMD EPYC).", "optB88-vdW single point on a slab, with a search for lower electronic states, 2 runs (125 to 155 atoms): 178 to 267 s each on 16 vCPUs (AMD EPYC, Intel Xeon).", "RPBE single point on a slab, with a search for lower electronic states, 2 runs (125 to 155 atoms): 165 to 408 s each on 16 vCPUs (AMD EPYC, Intel Xeon).", "rev-vdW-DF2 single point on a slab, with a search for lower electronic states (125 atoms): 92 s on 16 vCPUs (AMD EPYC).", "rev-vdW-DF2 force constants of an adsorbate by finite differences in the DFT code, 5 runs (155 atoms): 1,726 to 3,379 s each on 16 vCPUs (AMD EPYC, Intel Xeon)."]}